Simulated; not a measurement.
{"formula": "In4SbS8", "space_group": "Cm", "property": "band gap", "method": {"name": "HSE06, without phonons or spin–orbit coupling", "program": "dft", "known_error": "We have no test on such magnets, and in our tests on 44 magnetic insulators of 3d metals HSE06 missed the measured gap by 0.7 eV on average."}, "notes": ["The least direct gap is taken within one spin.", "HSE06's band edges were sought on its k-mesh, at points where the ground state's bands lie at or near their edges, and where its own levels pointed to a narrower gap. So a place that symmetry doesn't fix is usually taken from those bands, and is only rough.", "HSE06 with spin–orbit coupling isn't set up here for magnets.", "Spin–orbit coupling, which is left out, may change this gap.", "Coordinates of k are in the reciprocal axes of the conventional cell."], "caution": "The crystal's structure or ground state is in some doubt; see the notes after the results.", "values": {"band_gap_eV": 0.19, "gap_type": "between opposite spins", "valence_top_at": "near k = (0.95, 0.18, −0.97)", "conduction_bottom_at": "Γ", "least_direct_gap_eV": 0.56, "least_direct_gap_at": "Γ", "band_gap_with_spin_orbit_eV": null, "sizes_of_the_largest_moments_within_atomic_spheres_μB": {"S": 0.22, "Sb": 0.12}}, "structure": {"cell": {"a": 17.961, "b": 3.887, "c": 13.76, "beta": 137.19}, "sites": [["In", "2a", 0, 0, 0], ["In", "2a", 0.0281, 0, 0.4956], ["In", "2a", 0.4433, 0, 0.1908], ["In", "2a", 0.6186, 0, 0.8568], ["Sb", "2a", 0.7855, 0, 0.5689], ["S", "2a", 0.1325, 0, 0.9907], ["S", "2a", 0.1286, 0, 0.7402], ["S", "2a", 0.1226, 0, 0.4234], ["S", "2a", 0.4016, 0, 0.6117], ["S", "2a", 0.4089, 0, 0.3425], ["S", "2a", 0.5714, 0, 0.1635], ["S", "2a", 0.8352, 0, 0.0307], ["S", "2a", 0.8077, 0, 0.7617]], "relaxed_in": "r²SCAN+rVV10", "starting_structure": "a calculated one from the Alexandria database"}, "ground_state": {"method": "r²SCAN+rVV10", "program": "dft", "energy_above_hull_meV_per_atom": 117, "band_gap_eV": 0.0, "band_gap_with_spin_orbit_eV": 0.0, "magnetic_order": "ferromagnetic", "kind_of_order_is_decided_in_this_method": false}, "notes_on_the_results": {"notes": ["The valence top is in the majority spin, and the conduction bottom in the other.", "The remaining notes are on the crystal's structure and ground state.", "The crystal's relaxation moved far from the starting structure.", "The magnetic order is undecided, since the lowest states are too close to rank with confidence. DFT often gives a metal weak moments that the real one lacks, so this one's may not be real.", "The ground state's bands, in r²SCAN+rVV10, touch or overlap only slightly, and that functional can close a real gap."]}, "run_times": {"this_property": ["HSE06 single point with band energies, 2 runs (13 atoms, 48 k-points, spin-polarised): 67 s (bands at 5 k-points) and 1.9 min (bands at 6 k-points) on 16 vCPUs (AMD EPYC)."]}}